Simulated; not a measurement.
{"series": "Knocking N, kicked with any ligands of its own, off bare TiN(100), along the normal, after a modification (added O)", "what_changes": "the coverage, and with it the site", "about": "These values are gathered from the members' own records, and the series may have further members that aren't given here. A pair of members is compared in the methods that have both. The methods disagree on it if two put it in opposite orders, each by more than any stated margin, and it's otherwise too close to tell if one is within that margin. Signs are counted likewise. A percentage is null where the mean size is within the margin. Agreement between methods doesn't show that they're right.", "quantities": [{"quantity": "the least kick that takes it off, in eV", "methods_and_checks": ["Molecular dynamics in r²SCAN in VASP, on few k-points, with each threshold found to within 3%. Where surfaces are compared, each has one site, chosen for its few bonds to the host, and beside a foreign atom if any is. It needn't be the easiest site. A group's atoms all get the same velocity, and the threshold for a recoil of just one of them could be quite different. A sample was searched again in other functionals. Three thresholds in r²SCAN were checked against electron-beam damage. A threshold's largest part is the energy to free an atom, which was checked by 24 elements' cohesive energies, without zero-point or spin–orbit terms. In r²SCAN those are a mean of 0.36 eV (6%) off, and the differences between elements 0.51 eV (25%), of which 94% have the right sign. The three thresholds meet the marks that were set beforehand, and those differences miss theirs, of 20%. Neither check has a surface of this sort, so it's unchecked."], "members": [{"member": "none: N from atom 56, with 5 bonds to Ti", "r²SCAN": 9.38}, {"member": "6 in the cell, or 8.4 per nm²: N from atom 58, with 3 bonds to Ti", "r²SCAN": 9.86}, {"member": "12 in the cell, or 16.8 per nm²: N from atom 45, with 1 bond to N", "note": "The search was stopped unfinished, for want of computing time. A kick of 0.5538 eV took the N off, as N₂. The threshold may be much lower. Its own record lists doubts."}]}, {"quantity": "the frozen removal energy, in eV", "methods_and_checks": ["In VASP, on few k-points. The energy to take the kicked atoms far away with every atom frozen, theirs and the slab's, as single points on the r²SCAN structure. The slab and the free atoms are each neutral, and each the lowest that a few starting spins led to. The other methods start from r²SCAN's electronic states, and only rVV10 has long-range dispersion. Nothing relaxes, so it's more than a desorption energy. It can't be measured."], "members": [{"member": "none: N from atom 56, with 5 bonds to Ti", "r²SCAN": 8.37, "r²SCAN+rVV10": 8.49, "PBEsol": 8.94, "RPBE": 7.87}, {"member": "6 in the cell, or 8.4 per nm²: N from atom 58, with 3 bonds to Ti", "r²SCAN": 7.43, "r²SCAN+rVV10": 7.58, "PBEsol": 7.98, "RPBE": 6.97}, {"member": "12 in the cell, or 16.8 per nm²: N from atom 45, with 1 bond to N", "note": "Its own record lists doubts.", "r²SCAN": 9.32, "r²SCAN+rVV10": 9.37, "PBEsol": 10.5, "RPBE": 9.71}], "agreement": {"margin": 0.1, "all methods": {"on_each_member's_sign": {"agree": 3, "disagree": 0}, "on_each_pair's_order": {"agree": 3, "disagree": 0}}, "r²SCAN+rVV10 against r²SCAN": {"on_each_member's_sign": {"agree": 3, "disagree": 0}, "on_each_pair's_order": {"agree": 3, "disagree": 0}, "mean_difference": 0.107, "mean_absolute_difference_as_percent_of_the_mean_size": 1.3, "mean_absolute_difference_in_changes_between_members_as_percent_of_their_mean_size": 5.3}, "PBEsol against r²SCAN": {"on_each_member's_sign": {"agree": 3, "disagree": 0}, "on_each_pair's_order": {"agree": 3, "disagree": 0}, "mean_difference": 0.767, "mean_absolute_difference_as_percent_of_the_mean_size": 9.2, "mean_absolute_difference_in_changes_between_members_as_percent_of_their_mean_size": 33.3}, "RPBE against r²SCAN": {"on_each_member's_sign": {"agree": 3, "disagree": 0}, "on_each_pair's_order": {"agree": 3, "disagree": 0}, "mean_difference": -0.19, "mean_absolute_difference_as_percent_of_the_mean_size": 5.4, "mean_absolute_difference_in_changes_between_members_as_percent_of_their_mean_size": 47.1}}}]}